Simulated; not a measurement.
{"formula": "Ba3CrN3", "space_group": "P6_3/m", "property": "phonon spectrum", "method": {"name": "harmonic phonons by finite displacements in r²SCAN", "program": "The DFT code for the forces and phonopy 4.13 for the interpolation, with our own scripts for the force constants and sums", "known_error": "In our tests on crystals that r²SCAN makes metals without moments, the entropy at 298 K was typically 2% from the measured one and at worst 13% too low (13 crystals), the highest optical frequency at Γ, without any longitudinal shift, typically 4% and at worst 14% (14), and the zone's boundary wasn't tested."}, "notes": ["The force constants are from frozen waves at 4 distinct wavevectors, on a superlattice that is at least 10 Å across.", "The electrons are smeared by 0.15 eV, which weakens any anomaly that comes from the Fermi surface.", "The sums over the modes are given whether or not the crystal survives to each temperature, and leave out anharmonicity, thermal expansion and the electrons' part.", "The k-points can move a metal's low modes far: in our tests a denser mesh raised one by half in one metal, and made a large imaginary one real in another.", "An instability that the Fermi surface causes between the calculated wavevectors could be missed, as could a weak one to a uniform strain.", "The Debye temperature is that of a Debye spectrum with the same mean frequency, and can lie far from the usual one, which rests on the sound waves.", "The dispersion's lines are in the reciprocal axes of the conventional cell, and run from Γ up to the wave that doubles the primitive cell. A point with * is interpolated, which is least sure for the lowest branches, and can make a real mode imaginary."], "caution": "Some of these results are doubtful; see the notes after them.", "structure": {"cell": {"a": 8.345, "c": 5.44}, "sites": [["Ba", "6h", 0.3616, 0.0794, 0.25], ["Cr", "2c", "1/3", "2/3", 0.25], ["N", "6h", 0.1354, 0.6801, 0.25]], "relaxed_in": "r²SCAN", "starting_structure": "a calculated one from the Materials Project"}, "values": {"has_imaginary_modes": false, "highest_frequency_cm-1": 851, "optical_frequencies_at_gamma_cm-1": [68, 76, 76, 84, 84, 87, 87, 87, 95, 97, 97, 101, 101, 111, 121, 164, 164, 168, 168, 171, 172, 200, 217, 217, 217, 230, 230, 295, 314, 381, 381, 386, 386, 819, 821, 836, 836, 844, 844], "frequencies_at_zone_boundary_cm-1": {"M": [40, 44, 45, 51, 53, 71, 73, 76, 84, 86, 91, 92, 97, 99, 99, 102, 106, 115, 167, 172, 172, 178, 183, 194, 209, 214, 216, 220, 226, 230, 302, 309, 365, 372, 380, 390, 820, 821, 835, 841, 848, 850], "L": [53, 53, 63, 63, 69, 69, 74, 74, 80, 80, 85, 85, 104, 104, 109, 109, 131, 131, 168, 168, 172, 172, 204, 204, 212, 212, 274, 274, 281, 281, 331, 331, 373, 373, 381, 381, 818, 818, 832, 832, 835, 835], "A": [56, 56, 56, 56, 76, 76, 76, 76, 86, 86, 98, 98, 110, 110, 110, 110, 110, 110, 165, 165, 165, 165, 197, 197, 213, 213, 273, 273, 273, 273, 336, 336, 384, 384, 384, 384, 817, 817, 831, 831, 831, 831]}, "dispersion_cm-1": {"(ζ, 0, 0)": {"ζ = 0": [0, 0, 0, 68, 76, 76, 84, 84, 87, 87, 87, 95, 97, 97, 101, 101, 111, 121, 164, 164, 168, 168, 171, 172, 200, 217, 217, 217, 230, 230, 295, 314, 381, 381, 386, 386, 819, 821, 836, 836, 844, 844], "ζ = 1/4*": [23, 25, 35, 59, 71, 76, 76, 79, 82, 90, 90, 95, 96, 98, 99, 103, 107, 118, 165, 171, 172, 173, 175, 181, 204, 217, 217, 218, 228, 230, 298, 312, 373, 376, 383, 389, 819, 821, 836, 839, 846, 847], "ζ = 1/2": [40, 44, 45, 51, 53, 71, 73, 76, 84, 86, 91, 92, 97, 99, 99, 102, 106, 115, 167, 172, 172, 178, 183, 194, 209, 214, 216, 220, 226, 230, 302, 309, 365, 372, 380, 390, 820, 821, 835, 841, 848, 850]}, "(ζ, ζ, 0)": {"ζ = 0": [0, 0, 0, 68, 76, 76, 84, 84, 87, 87, 87, 95, 97, 97, 101, 101, 111, 121, 164, 164, 168, 168, 171, 172, 200, 217, 217, 217, 230, 230, 295, 314, 381, 381, 386, 386, 819, 821, 836, 836, 844, 844], "ζ = 1/3*": [45, 45, 46, 53, 53, 61, 72, 80, 80, 85, 93, 95, 95, 97, 97, 99, 114, 114, 171, 172, 172, 185, 185, 187, 212, 212, 216, 223, 223, 231, 306, 306, 362, 377, 377, 387, 821, 821, 835, 845, 845, 851], "ζ = 1/2": [40, 44, 45, 51, 53, 71, 73, 76, 84, 86, 91, 92, 97, 99, 99, 102, 106, 115, 167, 172, 172, 178, 183, 194, 209, 214, 216, 220, 226, 230, 302, 309, 365, 372, 380, 390, 820, 821, 835, 841, 848, 850]}, "(0, 0, ζ)": {"ζ = 0": [0, 0, 0, 68, 76, 76, 84, 84, 87, 87, 87, 95, 97, 97, 101, 101, 111, 121, 164, 164, 168, 168, 171, 172, 200, 217, 217, 217, 230, 230, 295, 314, 381, 381, 386, 386, 819, 821, 836, 836, 844, 844], "ζ = 1/4*": [30, 30, 65, 65, 66, 73, 78, 78, 90, 90, 91, 104, 105, 105, 105, 106, 106, 120, 163, 163, 166, 166, 183, 188, 204, 216, 246, 246, 254, 254, 313, 327, 382, 382, 386, 386, 818, 819, 833, 833, 839, 839], "ζ = 1/2": [56, 56, 56, 56, 76, 76, 76, 76, 86, 86, 98, 98, 110, 110, 110, 110, 110, 110, 165, 165, 165, 165, 197, 197, 213, 213, 273, 273, 273, 273, 336, 336, 384, 384, 384, 384, 817, 817, 831, 831, 831, 831]}}, "density_of_states": {"bin_width_cm-1": 50, "percent_of_modes": [5, 27, 11, 13, 10, 5, 5, 10, 0, 0, 0, 0, 0, 0, 0, 0, 14, 0]}, "mean_frequency_cm-1": 265, "mean_frequency_by_element_cm-1": {"Ba": 90, "Cr": 342, "N": 413}, "debye_temperature_of_the_mean_frequency_K": 508, "widest_gap_cm-1": 427, "branch_groups": [{"branches": 18, "range_cm-1": [0, 133], "kinetic_energy_percent": {"Ba": 93}}, {"branches": 12, "range_cm-1": [163, 282], "kinetic_energy_percent": {"N": 63, "Cr": 26, "Ba": 10}}, {"branches": 2, "range_cm-1": [295, 336], "kinetic_energy_percent": {"N": 78, "Cr": 21}}, {"branches": 4, "range_cm-1": [362, 390], "kinetic_energy_percent": {"N": 91}}, {"branches": 2, "range_cm-1": [817, 821], "kinetic_energy_percent": {"N": 100}}, {"branches": 4, "range_cm-1": [831, 851], "kinetic_energy_percent": {"N": 66, "Cr": 34}}], "zero_point_energy_meV_per_atom": 49.2, "vibrational_free_energy_meV_per_atom": {"50 K": 48, "100 K": 44, "200 K": 26, "298 K": -2, "600 K": -126, "1000 K": -347}, "vibrational_entropy_J_per_K_mol_atoms": {"50 K": 4.5, "100 K": 11.8, "200 K": 23.1, "298 K": 31.1, "600 K": 46.7, "1000 K": 59.0}, "isochoric_heat_capacity_J_per_K_mol_atoms": {"50 K": 7.6, "100 K": 13.6, "200 K": 18.7, "298 K": 21.0, "600 K": 23.6, "1000 K": 24.4}, "isochoric_specific_heat_at_298_K_J_per_g_K": 0.29, "mean_on_site_force_constant_N_per_m": {"Ba": 76, "Cr": 598, "N": 195}, "rms_displacement_along_one_axis_at_298_K_Å": {"Ba": 0.107, "Cr": 0.094, "N": 0.115}, "rms_displacement_along_one_axis_at_0_K_Å": {"Ba": 0.04, "Cr": 0.042, "N": 0.066}, "rms_displacement_by_axis_at_298_K_Å": {"Ba": {"c": 0.098, "perpendicular to c": 0.11}, "Cr": {"c": 0.086, "perpendicular to c": 0.098}, "N": {"c": 0.116, "perpendicular to c": 0.115}}}, "ground_state": {"method": "r²SCAN", "program": "dft", "energy_above_hull_meV_per_atom": 0, "magnetic_order": "none"}, "notes_on_the_results": {"notes": ["The zone's boundary is listed only where a wave doubles the cell. The softest mode there has 83% of its kinetic energy on Ba, and moves the atoms mostly perpendicular to c.", "It's calculated as a metal, without LO–TO splitting, so if the real crystal has a gap, the top of each band of modes may be too low.", "The remaining notes are on the crystal's structure and ground state.", "The ground state's bands, in r²SCAN, touch or overlap only slightly, and that functional can close a real gap."]}, "run_times": {"this_property": ["r²SCAN single point, 40 runs: from 8 s (14 atoms, 360 k-points) to 3.4 min (28 atoms, 180 k-points) on 16 vCPUs, summing to 59 min.", "phonopy, phonon spectrum and thermal properties from given force constants (14 atoms): 2 s on 4 vCPUs (AMD EPYC).", "phonopy, phonon density of states from given force constants (14 atoms): 2 s on 4 vCPUs (AMD EPYC).", "phonopy, phonon dispersion from given force constants (14 atoms): 1 s on 4 vCPUs (AMD EPYC).", "Together these used 16 vCPU-hours."]}}